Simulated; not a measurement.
{"title": "On amorphous HfF₄, one Hf atom takes 1 C₂H₅ in exchange for the surface's halide", "sort": "ligand exchange", "process": "A model of a step in thermal atomic layer etching. Materials and reagents are varied systematically, so this pair needn't be a known or workable etch.", "surface": "amorphous HfF₄. The reacting atom is one of the top Hf atoms, chosen for its low coordination. It starts with 6 F as neighbours, of which 2 F are terminal.", "notation": "Each energy is that of its equation's right side less the left, so it's negative where energy is released. What isn't in square brackets is a gas.", "series": [{"series": "On fluorides and fluorinated surfaces, a metal atom takes 1 C₂H₅ in exchange for the surface's halide", "what_changes": "the surface", "here": "amorphous HfF₄"}, {"series": "On surfaces of HfF₄, a metal atom takes 1 C₂H₅ in exchange for the surface's halide", "what_changes": "the face or the site", "here": "amorphous HfF₄"}, {"series": "On amorphous HfF₄, one Hf atom takes 1 of an anionic ligand in exchange for the surface's halide", "what_changes": "the ligand", "here": "C₂H₅"}, {"series": "On amorphous HfF₄, one Hf atom takes one C₂H₅ after another", "what_changes": "their number", "here": 1}], "method": {"slab": "The slab is the lowest of 16 melts that were quenched within about 25 ps by the learned potential PET-MAD with D3(BJ). Both its sides were relaxed in r²SCAN+rVV10 before its lowest atoms were held. For this record DFT relaxed all but the 41 held atoms of the slab's 105 (Hf₂₁F₈₄), in a periodic cell of 11.80 by 11.80 Å at 90° (1.39 nm²) that is 30 Å high.", "dft": "Plane-wave PAW DFT in our DFT code, with a cutoff of 570 eV (around which the plane waves fade out), the Γ point alone, Gaussian smearing of 0.02 eV and a dipole correction. Each gas is one molecule in a box, at the same cutoff. Structures were converged on r²SCAN+rVV10's own forces, to 0.03 eV/Å unless a doubt says otherwise, by our optimiser, in which a learned potential only chooses the next point. Each energy is then a single point with a search for lower electronic states, magnetic ones included. The values in HSE06-D3(BJ), rev-vdW-DF2, RPBE and ωB97M-V are such single points on r²SCAN+rVV10's structures, and not those methods' own minima or saddles. RPBE has no dispersion term, so can put a state that dispersion binds, as it does a large adsorbed molecule, far too high.", "search": "Each changed surface was searched with the potential PET-MAD-S 1.6, learned from r²SCAN without spin, with D3(BJ) added, in 144 to 480 relaxations from random starts, short hot dynamics, ligands placed anew and hops of anions. Only forms in which every ligand is whole and bonded to the reacting atom, and no other metal atom has moved by over 1.6 Å, were counted. Those counts include a deeper search, from new starts and with more moves of anions, for the surface without its Hf atom and 4 F. For the surface with 1 C₂H₅ on its Hf atom and 1 F fewer, DFT also relaxed a form that was found from another start, or on the matching slab of Zr. Molecules' shapes and spins were searched with the learned potential OrbMol-v2. DFT relaxed the lowest one or few of each, and its own lowest is given. A lower form may exist."}, "known_errors": ["This sort missed our check against the temperatures at which chlorosilanes and TiCl₄ begin to etch fluoride powders, which tests only an order. Over 17 cases, the energy of an atom's whole removal from one flat face in r²SCAN+rVV10 put 28 of 38 like pairs (74%) in the measured order, where the mark was 75% and chance gives 50%. Those cases rest on seven slabs, and no other ligand or sort of surface was tested.", "A search with twice the effort and another seed led DFT to a form of one of the changed surfaces over 0.1 eV lower in 11 of 46 repeated cases (by up to 1.33 eV). Those repeats were made without any deeper search. On halides, slabs with 1.5 to 2.1 times the atoms changed 12 cases' energies by 0.076 eV on average (2.1% of their mean size), and by at most 0.22. VASP, on the same structures and where it found the same total moments, changed 26 cases' energies by 0.035 eV on average (1.3% of their mean size), and by at most 0.18. A finer k-mesh changed 24 cases' energies by 0.007 eV on average (0.2% of their mean size), and by at most 0.08.", "With two or more ligands on the atom, one search alone can miss a far lower form. ", "Molecules and crystals passed our check of the changes between like cases, against measured or tabulated enthalpies, which include the vibrations that these energies lack. r²SCAN+rVV10's mean errors, with their shares of the enthalpies' mean size, were 0.17 eV (5%) for 19 sublimations of halides, 0.10 eV (9%) for 13 gaseous dimers and adducts, 0.31 eV (33%) for 9 gas reactions that each exchange two to four F for Cl (half of it from InF₃ alone) and 0.33 eV (35%) for 4 reactions that form gaseous acetylacetonates. In the first two groups its values mostly lie above the enthalpies. On r²SCAN+rVV10's structures the four shares were 4, 8, 50 and 52% in HSE06-D3(BJ); 11, 10, 39 and 46% in rev-vdW-DF2; 43, 42, 41 and 53% in RPBE; 4, 5, 35 and 24% in ωB97M-V.", "Energies are electronic ones, extrapolated to no smearing, with no zero-point, thermal or entropy terms and no spin–orbit coupling. They hold for this slab and coverage, and the slab's size wasn't varied for this case.", "These are differences between minima. No barrier was calculated, nor any decomposition of the ligands, and each gas is the one written molecule, though some would condense or form larger ones."], "doubts": ["An amorphous surface has many unlike sites, and this is one site of one small model."], "values": [{"quantity": "energy to take up the last ligand from its acid", "definition": "[the starting surface] + C₂H₆ → [the surface with 1 C₂H₅ on its Hf atom and 1 F fewer] + HF", "eV": {"r²SCAN+rVV10": 2.24, "HSE06-D3(BJ)": 2.16, "rev-vdW-DF2": 2.25, "ωB97M-V": 2.22}}, {"quantity": "energy for the atom to leave with its ligands", "definition": "[the surface with 1 C₂H₅ on its Hf atom and 1 F fewer] → [the surface without its Hf atom and 4 F] + HfF₃(C₂H₅)", "eV": {"r²SCAN+rVV10": 3.1, "HSE06-D3(BJ)": 2.8, "rev-vdW-DF2": 2.25, "ωB97M-V": 3.14}}, {"quantity": "energy for the atom to leave as its plain halide", "definition": "[the starting surface] → [the surface without its Hf atom and 4 F] + HfF₄", "eV": {"r²SCAN+rVV10": 3.0, "HSE06-D3(BJ)": 2.72, "rev-vdW-DF2": 2.23, "ωB97M-V": 3.05}}, {"quantity": "energy of the whole removal from this site", "definition": "[the starting surface] + C₂H₆ → [the surface without its Hf atom and 4 F] + HfF₃(C₂H₅) + HF", "eV": {"r²SCAN+rVV10": 5.34, "HSE06-D3(BJ)": 4.96, "rev-vdW-DF2": 4.5, "RPBE": 3.02, "ωB97M-V": 5.35}, "agreement": "The 4 methods with dispersion agree on the sign, and span 0.85 eV, or 16% of r²SCAN+rVV10's value. RPBE, without dispersion, has the same sign as r²SCAN+rVV10."}, {"quantity": "energy to take up the last ligand from another reagent", "definition": "[the starting surface] + Zn(C₂H₅)₂ → [the surface with 1 C₂H₅ on its Hf atom and 1 F fewer] + ZnF(C₂H₅)", "eV": {"r²SCAN+rVV10": 0.92, "HSE06-D3(BJ)": 0.94, "rev-vdW-DF2": 0.99, "ωB97M-V": 0.96}}, {"quantity": "energy of the whole removal from this site by that reagent", "definition": "[the starting surface] + Zn(C₂H₅)₂ → [the surface without its Hf atom and 4 F] + HfF₃(C₂H₅) + ZnF(C₂H₅)", "eV": {"r²SCAN+rVV10": 4.02, "HSE06-D3(BJ)": 3.74, "rev-vdW-DF2": 3.23, "RPBE": 1.74, "ωB97M-V": 4.09}, "agreement": "The 4 methods with dispersion agree on the sign, and span 0.86 eV, or 21% of r²SCAN+rVV10's value. RPBE, without dispersion, has the same sign as r²SCAN+rVV10."}], "states": {"about": "All of these are r²SCAN+rVV10's, unless a key names another method. An atom's number is its place in the cell, and a bonded neighbour is any atom within about 1.3 times the sum of the covalent radii. A slab's gap and edges are those of the whole thin slab at its k-points, surface states and underside included, so they aren't the material's own. Where a molecule has no bound empty level, its LUMO is a state of its box. The dipole is the whole cell's, and is positive where its positive end is on top. Numbers differ from state to state. Positions are those of the reacting atom, its ligands and their bonded neighbours, or of the atoms around a vacancy, with the vacuum along +z.", "each": [{"state": "the starting surface", "formula": "Hf₂₁F₈₄", "bonded_neighbours_Å": {"Hf101": "F58 1.88, F29 1.88, F81 2.06, F43 2.08, F40 2.08, F64 2.14"}, "bonds_that_tie_it_to_the_surface_Å": {"Hf101": [2.06, 2.08, 2.08, 2.14]}, "bader_charges_e": {"Hf101": 2.89}, "gap_eV": {"r²SCAN+rVV10": 6.51, "HSE06-D3(BJ)": 8.09}, "band_edges_from_the_vacuum_eV": {"r²SCAN+rVV10": {"highest_filled": -10.42, "lowest_empty": -3.9}, "HSE06-D3(BJ)": {"highest_filled": -11.54, "lowest_empty": -3.45}}, "dipole_e_Å": 0.31, "positions_Å": "F29 11.54 6.23 16.30; F40 10.16 8.56 15.70; F43 10.86 7.35 13.63; F58 8.60 5.91 16.45; F64 8.46 6.97 13.86; F81 10.44 4.86 14.20; Hf101 9.96 6.53 15.32"}, {"state": "the surface with 1 C₂H₅ on its Hf atom and 1 F fewer", "formula": "Hf₂₁C₂H₅F₈₃", "other_starts_relaxed_by_dft_lie_higher_by_eV": [0.15, 0.15, 0.17, 0.17], "bonded_neighbours_Å": {"Hf100": "F29 1.88, F43 2.08, F40 2.13, F63 2.14, F80 2.15, C105 2.16, C106 2.57, H109 2.20"}, "bonds_that_tie_it_to_the_surface_Å": {"Hf100": [2.08, 2.13, 2.14, 2.15]}, "ligands'_bonds_to_metal_atoms_Å": ["C₂H₅: C105–Hf100 2.16, C106–Hf100 2.57"], "rise_from_its_starting_place_Å": 0.05, "bader_charges_e": {"Hf100": 2.68, "C105": -0.43, "sum over the ligands": -0.4}, "gap_eV": {"r²SCAN+rVV10": 3.45, "HSE06-D3(BJ)": 4.53}, "band_edges_from_the_vacuum_eV": {"r²SCAN+rVV10": {"highest_filled": -6.91, "lowest_empty": -3.46}, "HSE06-D3(BJ)": {"highest_filled": -7.53, "lowest_empty": -3.01}}, "dipole_e_Å": 0.56, "positions_Å": "F29 11.37 6.07 16.48; F40 10.31 8.63 15.78; F43 10.88 7.45 13.73; F63 8.46 6.86 13.84; F80 10.45 4.87 14.17; Hf100 9.94 6.58 15.37; C105 8.36 6.72 16.83; C106 8.19 5.21 16.68; H107 7.46 7.27 16.58; H108 8.70 7.01 17.82; H109 8.86 4.73 15.89; H110 7.20 4.92 16.33; H111 8.45 4.64 17.57"}, {"state": "C₂H₆", "formula": "C₂H₆", "bonded_neighbours_Å": {"H1": "C2 1.09"}, "bader_charges_e": {"H1": -0.02, "C2": 0.06}}, {"state": "HF", "formula": "HF", "bonded_neighbours_Å": {"H1": "F2 0.92"}, "bader_charges_e": {"H1": 0.72, "F2": -0.72}}, {"state": "the surface without its Hf atom and 4 F", "formula": "Hf₂₀F₈₀", "other_starts_relaxed_by_dft_lie_higher_by_eV": [0.06, 0.06, 0.12, 0.28], "bonded_neighbours_Å": {"F39": "Hf86 2.06, Hf93 2.19", "F60": "Hf91 1.89", "Hf86": "F40 1.87, F39 2.06, F75 2.07, F38 2.09, F29 2.10, F41 2.11, F4 2.19", "Hf85": "F17 2.03, F23 2.03, F69 2.04, F49 2.05, F10 2.07, F77 2.08, F63 2.14", "Hf91": "F60 1.89, F30 1.95, F72 2.06, F28 2.10, F66 2.12, F59 2.15, F26 2.18", "F54": "Hf88 1.89", "F77": "Hf85 2.08, Hf99 2.17", "Hf88": "F34 1.89, F54 1.89, F79 2.11, F19 2.13, F64 2.19, F72 2.19, F8 2.30"}, "gap_eV": {"r²SCAN+rVV10": 6.17, "HSE06-D3(BJ)": 7.77}, "dipole_e_Å": 0.2, "positions_Å": "F39 10.83 -3.71 14.05; F54 17.35 -6.09 15.37; F60 8.37 -4.95 13.74; F77 12.93 -8.37 13.70; Hf85 11.38 -7.84 12.42; Hf86 11.46 -1.85 14.67; Hf88 15.67 -5.58 14.66; Hf91 7.07 -4.49 12.45"}, {"state": "HfF₃(C₂H₅)", "formula": "HfC₂H₅F₃", "bonded_neighbours_Å": {"Hf1": "F4 1.89, F2 1.89, F3 1.89, C5 2.18"}, "bader_charges_e": {"Hf1": 2.6, "C5": -0.47}, "homo_lumo_gap_eV": {"r²SCAN+rVV10": 5.52, "HSE06-D3(BJ)": 6.49}, "positions_Å": "Hf1 8.52 8.82 7.78; F2 6.79 9.38 7.27; F3 9.29 9.89 9.14; F4 9.68 8.53 6.32; C5 8.21 6.88 8.73; C6 7.27 7.04 9.94; H7 7.78 6.18 8.00; H8 9.17 6.46 9.03; H9 6.30 7.45 9.66; H10 7.70 7.71 10.70; H11 7.08 6.08 10.44"}, {"state": "HfF₄", "formula": "HfF₄", "bonded_neighbours_Å": {"Hf1": "F5 1.89, F2 1.89, F4 1.89, F3 1.89"}, "bader_charges_e": {"Hf1": 2.78, "F5": -0.69}}, {"state": "Zn(C₂H₅)₂", "formula": "ZnC₄H₁₀", "bonded_neighbours_Å": {"Zn1": "C2 1.93, C9 1.93"}, "bader_charges_e": {"Zn1": 0.78, "C9": -0.31}}, {"state": "ZnF(C₂H₅)", "formula": "ZnC₂H₅F", "bonded_neighbours_Å": {"Zn1": "F2 1.74, C3 1.90"}, "bader_charges_e": {"Zn1": 0.99, "F2": -0.72, "C3": -0.27}}]}, "run_times": ["r²SCAN+rVV10 relaxation in our DFT code, with the learned potential PET-MAD choosing the steps, 16 runs (100 to 111 atoms): 50 to 319 s each on 16 vCPUs (AMD EPYC, Intel Xeon).", "r²SCAN+rVV10 single point in our DFT code, with a search for lower electronic states, 16 runs (100 to 111 atoms): 89 to 973 s each on 16 vCPUs (AMD EPYC, Intel Xeon).", "search for low forms with the learned potential PET-MAD and D3(BJ), 5 runs (100 to 111 atoms): 1,200 to 3,853 s each on 16 vCPUs (AMD EPYC, Intel Xeon).", "search for low forms with the learned potential PET-MAD and D3(BJ) (105 atoms): 1,984 s on 32 vCPUs (AMD EPYC).", "rev-vdW-DF2 single point in our DFT code, with a search for lower electronic states, 4 runs (100 to 111 atoms): 50 to 147 s each on 16 vCPUs (AMD EPYC, AMD EPYC 9755, Intel Xeon).", "RPBE single point in our DFT code, with a search for lower electronic states, 4 runs (100 to 111 atoms): 32 to 99 s each on 16 vCPUs (AMD EPYC, Intel Xeon).", "HSE06-D3(BJ) single point in our DFT code, with a search for lower electronic states (105 atoms): 20 s on one H200.", "ωB97M-V single point in our DFT code, with a search for lower electronic states (105 atoms): 47 s on one H200.", "HSE06-D3(BJ) single point in our DFT code, with a search for lower electronic states (111 atoms): 30 s on one H100.", "ωB97M-V single point in our DFT code, with a search for lower electronic states (111 atoms): 68 s on one H100.", "search for a molecule's low forms with the learned potential OrbMol-v2, 6 runs (2 to 15 atoms): 11 to 43 s each on 8 vCPUs (AMD EPYC, Intel Xeon).", "r²SCAN+rVV10 relaxation of a molecule in our DFT code, with the learned potential OrbMol-v2 choosing the steps, 6 runs (2 to 15 atoms): 12 to 30 s each on 16 vCPUs (AMD EPYC).", "r²SCAN+rVV10 single point of a molecule in our DFT code, with a search for lower electronic states, 6 runs (2 to 15 atoms): 32 to 57 s each on 8 vCPUs (AMD EPYC).", "rev-vdW-DF2 single point of a molecule in our DFT code, with a search for lower electronic states, 6 runs (2 to 15 atoms): 18 to 36 s each on 8 vCPUs (AMD EPYC).", "RPBE single point of a molecule in our DFT code, with a search for lower electronic states, 6 runs (2 to 15 atoms): 9 to 19 s each on 8 vCPUs (AMD EPYC).", "HSE06-D3(BJ) single point of a molecule in our DFT code, with a search for lower electronic states, 2 runs (2 to 8 atoms): 19 to 24 s each on 8 vCPUs (AMD EPYC).", "ωB97M-V single point of a molecule in our DFT code, with a search for lower electronic states, 2 runs (2 to 8 atoms): 65 to 66 s each on 8 vCPUs (AMD EPYC).", "HSE06-D3(BJ) single point in our DFT code, with a search for lower electronic states, 2 runs (100 atoms): 699 to 877 s each on 16 vCPUs (Intel Xeon).", "ωB97M-V single point in our DFT code, with a search for lower electronic states, 2 runs (100 atoms): 3,264 to 3,282 s each on 16 vCPUs (Intel Xeon).", "HSE06-D3(BJ) single point of a molecule in our DFT code, with a search for lower electronic states (11 atoms): 9 s on one H100.", "ωB97M-V single point of a molecule in our DFT code, with a search for lower electronic states, 3 runs (9 to 15 atoms): 15 to 28 s each on one H200.", "HSE06-D3(BJ) single point of a molecule in our DFT code, with a search for lower electronic states, 3 runs (5 to 15 atoms): 10 to 13 s each on one H200.", "ωB97M-V single point of a molecule in our DFT code, with a search for lower electronic states (5 atoms): 17 s on one H100."]}